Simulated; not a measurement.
{"property": "core-level binding energies and their shifts (XPS)", "surface": "bare W(110)", "species": "IMe (1,3-dimethylimidazol-2-ylidene), adsorbed whole. 1 of its C is bonded to 3 W of the surface; 2 of its N are each bonded to 1 W of the surface; 2 of its C are each bonded to 1 W of the surface.", "structure_from": "r²SCAN+rVV10 in our DFT code relaxed it, after a search with a learned potential. It's the lowest structure found in which the adsorbate stays whole, and its reactions, which may lead lower, weren't searched for. In that functional it lies at -4.10 eV from the clean slab and the free adsorbate.", "series": ["Core levels after adsorption of IMe on the close-packed faces of bare metals, changing the metal", "Core levels after adsorption of IMe on the metals, nitrides and oxides that meet in selective deposition, changing the surface"], "slab": "The slab was cut from the bulk crystal, with 4 atomic layers. The lowest 2 are held at the bulk's places. Here its cell has 64 W, 5 C, 2 N and 8 H in all, on 1.13 nm², which makes 0.88 of the added species per nm².", "definition": "A binding energy is the energy that takes one electron out of that atom's core shell, with the other electrons relaxed and the nuclei held, as in the main line of an X-ray photoelectron spectrum (XPS). It counts from the Fermi level. For a shift from a gas, the clean face's work function is added. A shift is this line less the other, so that a positive one is a higher binding energy. Its initial-state part is the change in the depth of the shell's Kohn–Sham level without a hole, and its final-state part is the rest, which is negative where the hole is better screened. Satellites, multiplets and vibrations are left out.", "method": "Plane-wave PAW DFT in VASP 6.6.1, in r²SCAN, RPBE and PBEsol, all on that one structure, with a cutoff of 450 eV, real-space projectors, Gaussian smearing of 0.15 eV, a Γ-centred 3×3 mesh, and the Coulomb kernel cut off across the vacuum. The PAW files are W_sv_GW, C, N_GW and H. Each energy is the difference of two self-consistent total energies, with and without the hole (ΔSCF). The hole is spherical and has no spin, and the rest of the core is frozen. The runs have no spin. The electron goes to the Fermi level. Our own classical correction, for a charge and its mirror image with the calculated dipole, takes out the repulsion of the hole's periodic images. Charges are Bader's, from critic2, and count the hole's own. They're only a rough guide to a shift, since a hole makes its atom's basin swell, and the border between two atoms of one element moves easily. So a species' gain of Bader electrons overstates what the hole draws from the slab, most of all where its atom is bonded to the surface. A bond here is a distance within about 0.4 Å of the sum of two covalent radii.", "scale": "The calculation gives only differences, so each functional is made to match one measured line of each element, which no shift depends on: N 1s at 405.52 eV in NH3 gas (as given by Jana and Herbert, 2023); C 1s at 290.84 eV in CH4 gas (as given by Wang and Chong, 2025); W 4f7/2 at 31.4 eV from the Fermi level in tungsten (as given by the X-Ray Data Booklet).", "known_errors": "Our lab check was on faces of metals, clean and with atoms or small molecules. r²SCAN missed 19 measured shifts of the substrate's own top atoms by 0.07 eV on average, or 20% of their mean size (RPBE by 0.06 eV and PBEsol by 0.06 eV), and by 0.1 at most, and had the right sign in 15 of the 15 of 0.2 eV or more. It missed 34 binding energies by 0.20 eV on average, or 0.05% (RPBE by 0.26 eV and PBEsol by 0.27 eV), and by 0.7 at most. In a change of those from one species or surface to another it missed by 0.29 eV, or 23% of the changes' mean size. That met our own marks. It had no case like this one, with such a species on this sort of substrate, so these values' errors may be larger. On the molecules by which we chose the PAW files, r²SCAN's shifts differed on average from those of all-electron PySCF, whose whole core relaxes, by 0.04 eV for N (1%; 8 molecules; 0.02 eV in the final-state part alone), 0.05 eV for C (1%; 10 molecules; 0.03 eV in the final-state part alone) and 0.07 eV for W (1%; 4 molecules; 0.03 eV in the final-state part alone). In tests on Al, Cu or Ru, a line moved by 0.02 eV on average and 0.07 at most with the holes twice as far apart, at the same coverage (6 holes, in PBEsol); by 0.01 eV on average and 0.02 at most with a finer k-mesh (6 holes, in PBEsol); by 0.04 eV on average and 0.14 at most with a cutoff of 600 eV and exact projectors (6 holes, in r²SCAN). At the top of a tall species the holes' distance moved one by 0.11 eV. No thicker slab of a metal was tested. No shift of a surface species from a free molecule was checked against measurements, and such a one also has the error of the face's vacuum level. The lines are for this coverage, and include the field of the species in the other cells. In three PBEsol tests outside metals, a quarter of the coverage moved a line by 0.14 to 0.37 eV, or 14 to 27% of the species' change to the vacuum level. A line also depends on its structure: bonds 0.02 Å shorter moved one molecule's Hf 4f by 0.22 eV.", "substrate": {"about": "Its own lines are of a hole in a supercell of 64 atoms of the bulk crystal, at the slab's calculated lattice. The scales' crystals have lattices of their own, so even a pure metal's line can differ a little from the one that sets its scale.", "binding_energy_eV": {"W 4f7/2": {"r²SCAN": 31.39, "RPBE": 31.39, "PBEsol": 31.39}}, "clean_face's_work_function_eV": {"r²SCAN": 4.92, "RPBE": 4.68, "PBEsol": 4.92}, "work_function_with_the_species_in_r²SCAN_eV": 3.62}, "lines": [{"line": "N 1s", "atom": "N1", "which_is": "N in IMe, bonded to 3 C, and to W of the surface", "atoms_like_it_with_itself": 2, "bond_lengths_ang": {"C": [1.46, 1.46, 1.47], "surface W": [2.1]}, "height_over_the_clean_face's_outermost_heavy_atom_ang": 2.1, "binding_energy_eV": {"r²SCAN": 400.17, "RPBE": 400.2, "PBEsol": 400.34}, "shifts": [{"from": "free IMe's N bonded to 3 C", "eV": {"r²SCAN": -0.72, "RPBE": -0.84, "PBEsol": -0.7}, "initial-state_part_in_r²SCAN_eV": 2.06, "final-state_part_in_r²SCAN_eV": -2.78}], "in_r²SCAN": {"bader_charge_without_and_with_the_hole_e": [-1.23, -1.21], "species'_gain_of_bader_electrons_with_the_hole": 0.75, "correction_for_the_hole's_images_already_included_eV": -0.01}}, {"line": "C 1s", "atom": "C2", "which_is": "C in IMe, bonded to 2 N, and to 3 W of the surface", "atoms_like_it_with_itself": 1, "bond_lengths_ang": {"N": [1.47, 1.47], "surface W": [2.11, 2.44, 2.44]}, "height_over_the_clean_face's_outermost_heavy_atom_ang": 1.6, "binding_energy_eV": {"r²SCAN": 284.91, "RPBE": 284.96, "PBEsol": 285.15}, "shifts": [{"from": "free IMe's C bonded to 2 N", "eV": {"r²SCAN": -0.23, "RPBE": -0.31, "PBEsol": -0.12}, "initial-state_part_in_r²SCAN_eV": 2.96, "final-state_part_in_r²SCAN_eV": -3.19}], "in_r²SCAN": {"bader_charge_without_and_with_the_hole_e": [0.07, -0.54], "species'_gain_of_bader_electrons_with_the_hole": 0.86, "correction_for_the_hole's_images_already_included_eV": 0.0}}, {"line": "C 1s", "atom": "C3", "which_is": "C in IMe, bonded to H, N and C, and to W of the surface", "atoms_like_it_with_itself": 2, "bond_lengths_ang": {"H": [1.08], "N": [1.46], "C": [1.46], "surface W": [2.36]}, "height_over_the_clean_face's_outermost_heavy_atom_ang": 2.1, "binding_energy_eV": {"r²SCAN": 285.22, "RPBE": 285.24, "PBEsol": 285.35}, "shifts": [{"from": "free IMe's C bonded to H, C and N", "eV": {"r²SCAN": -0.75, "RPBE": -0.86, "PBEsol": -0.7}, "initial-state_part_in_r²SCAN_eV": 2.25, "final-state_part_in_r²SCAN_eV": -3.0}], "in_r²SCAN": {"bader_charge_without_and_with_the_hole_e": [0.03, -0.88], "species'_gain_of_bader_electrons_with_the_hole": 0.82, "correction_for_the_hole's_images_already_included_eV": 0.0}}, {"line": "C 1s", "atom": "C4", "which_is": "C in IMe, bonded to 3 H and N", "atoms_like_it_with_itself": 2, "bond_lengths_ang": {"H": [1.09, 1.09, 1.09], "N": [1.46]}, "height_over_the_clean_face's_outermost_heavy_atom_ang": 3.2, "binding_energy_eV": {"r²SCAN": 286.09, "RPBE": 286.07, "PBEsol": 286.02}, "shifts": [{"from": "free IMe's C bonded to 3 H and N", "eV": {"r²SCAN": -0.75, "RPBE": -0.92, "PBEsol": -0.79}, "initial-state_part_in_r²SCAN_eV": 1.59, "final-state_part_in_r²SCAN_eV": -2.34}], "in_r²SCAN": {"bader_charge_without_and_with_the_hole_e": [0.36, -0.79], "species'_gain_of_bader_electrons_with_the_hole": 0.62, "correction_for_the_hole's_images_already_included_eV": -0.04}}, {"line": "W 4f7/2", "atom": "W5", "which_is": "surface W bonded to 10 W, and to N and C of the species", "atoms_like_it_with_itself": 2, "bond_lengths_ang": {"W": "2.73 to 3.22", "species N": [2.1], "species C": [2.44]}, "height_over_the_clean_face's_outermost_heavy_atom_ang": 0.1, "binding_energy_eV": {"r²SCAN": 31.49, "RPBE": 31.48, "PBEsol": 31.48}, "shifts": [{"from": "the substrate's own line", "eV": {"r²SCAN": 0.1, "RPBE": 0.09, "PBEsol": 0.09}, "initial-state_part_in_r²SCAN_eV": 0.19, "final-state_part_in_r²SCAN_eV": -0.09}], "in_r²SCAN": {"bader_charge_without_and_with_the_hole_e": [0.38, -0.19], "correction_for_the_hole's_images_already_included_eV": 0.0}}, {"line": "W 4f7/2", "atom": "W6", "which_is": "surface W bonded to 10 W, and to 2 C of the species", "atoms_like_it_with_itself": 1, "bond_lengths_ang": {"W": "2.73 to 3.21", "species C": [2.36, 2.36]}, "height_over_the_clean_face's_outermost_heavy_atom_ang": 0.1, "binding_energy_eV": {"r²SCAN": 31.28, "RPBE": 31.28, "PBEsol": 31.28}, "shifts": [{"from": "the substrate's own line", "eV": {"r²SCAN": -0.11, "RPBE": -0.11, "PBEsol": -0.11}, "initial-state_part_in_r²SCAN_eV": 0.01, "final-state_part_in_r²SCAN_eV": -0.12}], "in_r²SCAN": {"bader_charge_without_and_with_the_hole_e": [0.24, -0.35], "correction_for_the_hole's_images_already_included_eV": 0.0}}, {"line": "W 4f7/2", "atom": "W7", "which_is": "surface W bonded to 10 W, and to C of the species", "atoms_like_it_with_itself": 1, "bond_lengths_ang": {"W": "2.68 to 3.21", "species C": [2.11]}, "height_over_the_clean_face's_outermost_heavy_atom_ang": 0.1, "binding_energy_eV": {"r²SCAN": 31.18, "RPBE": 31.18, "PBEsol": 31.18}, "shifts": [{"from": "the substrate's own line", "eV": {"r²SCAN": -0.21, "RPBE": -0.22, "PBEsol": -0.21}, "initial-state_part_in_r²SCAN_eV": -0.13, "final-state_part_in_r²SCAN_eV": -0.08}], "in_r²SCAN": {"bader_charge_without_and_with_the_hole_e": [0.33, -0.28], "correction_for_the_hole's_images_already_included_eV": 0.0}}], "agreement_of_the_functionals": {"shifts_whose_sign_they_agree_on": 6, "shifts_whose_sign_they_disagree_on": 0, "other_shifts_within_0.1_eV_of_zero_in_one_or_more": 1, "their_mean_span": "0.10 eV, or 24% of the shifts' mean size"}, "clean_face's_top_atoms'_binding_energies_in_r²SCAN_eV": ["W bonded to 10 W, 0.0 Å deep: 31.16", "W bonded to 14 W, 2.2 Å deep: 31.40"], "structure": {"about": "In Å, with z along the outward normal. The atoms with lines are numbered, and the rest of the species and the slab's nearest atoms follow.", "cell_ang": [[10.951, 0.0, 0.0], [-3.65, 10.325, 0.0], [0.0, 0.0, 21.0]], "atoms": ["N1 0.00 0.00 0.00", "C2 -0.05 -1.39 -0.46", "C3 -1.39 0.45 0.02", "C4 0.87 0.36 1.12", "W5 -1.72 -2.18 -2.05", "W6 -2.62 0.43 -1.99", "W7 1.10 -2.21 -2.03", "C -1.39 -2.85 1.12", "N -1.35 -1.91 0.00", "C -2.23 -0.75 0.02", "H -1.15 -2.34 2.06", "H -2.39 -3.29 1.16", "H -0.66 -3.64 0.91", "H -3.11 -0.84 0.65", "H -1.59 1.30 0.65", "H 0.95 1.44 1.17", "H 0.48 -0.05 2.05", "H 1.86 -0.06 0.91", "W 0.14 0.45 -2.05", "W 1.95 -4.75 -2.11", "W 3.78 -2.15 -2.11", "W -2.61 -3.47 -4.29", "W -3.52 3.01 -2.11", "W -5.35 0.41 -2.11", "W 0.12 -3.45 -4.27", "W -0.78 -0.87 -4.27", "W 1.95 -0.87 -4.27", "W -0.78 -4.77 -2.13", "W -4.47 -2.18 -2.14", "W -3.52 -0.88 -4.27", "W -1.68 1.71 -4.27", "W 2.87 -3.45 -4.28", "W -3.52 -4.76 -2.12", "W -4.41 1.70 -4.26", "W 2.89 0.42 -2.13", "W -0.78 3.03 -2.14"]}, "run_times": ["the ground state of a slab in VASP, in PBEsol and then RPBE and then r²SCAN (79 atoms): 5,478 s on 16 vCPUs (AMD EPYC).", "a core hole of a slab in VASP, in PBEsol and then RPBE and then r²SCAN, 7 runs (79 atoms): 5,300 to 10,400 s each on 16 vCPUs (AMD EPYC, Intel Xeon)."]}